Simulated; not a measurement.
{"material": "amorphous SiO₂/largely crystalline HfO₂ with an oxide layer of 75% Ce and 25% Al", "family": "dipole layers between amorphous silica and largely crystalline hafnia", "design": {"dopant": "Al", "codopant": "Ce", "share": 75}, "added_cations_1e14_per_cm2": {"Al": 1.81, "Ce": 5.44}, "method": "Learned potentials made this structure. NEP89 quenched the two films, and PET-MAD relaxed them, and then, with every mass set to 25 u, melted the middle of the stack at 5000 K, held it at 3200 K for 4.5 ps, cooled it to 1400 K in 9 ps and then to 100 K, and relaxed it. r²SCAN at 500 eV (PAW, Γ point, dipole correction) then relaxed it for up to 12 steps, towards 0.12 eV/Å. Atoms tagged 0 stayed where the potentials put them, and those tagged 2 moved as one body. The undoped stacks' and crystalline oxides' values were calculated beforehand in the DFT code, with the same PAW files. A threshold shift is the vacuum step of a blank, which is the same stack with a layer of HfO₂, less this stack's.", "check_against_measurements": "This method missed its check: for six elements, differences between mean shifts were 0.32 V off, where 0.25 was allowed and predicting no change gives 0.44. That supports a large change's direction, and not its size. The other quantities are unchecked. Measured with Al alone, in other stacks: +40 mV for each 10¹⁴/cm² (Suarez-Segovia et al., IEEE Electron Device Letters), and +0.12 V for 0.56 nm of its oxide (Zheng et al., IEEE Transactions on Electron Devices, 2022). No measured shift was compared for Ce.", "limits": "There is no silicon channel, gate metal or fixed charge, and the layer was put at the interface by hand. The potentials have no explicit long-range electrostatics. PET-MAD's energies favour large dipoles more than r²SCAN's do, so it probably exaggerates differences between layers. The slab's free faces can set its gap. The melt's height is fixed by an assumed volume for each oxide, which the added thickness mostly repeats.", "note": "This is one small glass. Its step scatters from glass to glass by 0.6 to 1.2 V, depending on the layer, so only the mean of many is a prediction. A state's shares are as the DFT code divides it among the atoms, and another division would give other shares.", "zero_of_the_shifts": "The blank only adds HfO₂ to HfO₂, which should shift nothing, yet its vacuum step lies 0.26 ± 0.05 V from that of the stack with no layer, for an unknown cause. So the zero of these shifts is unsure by about that much, and those from the blank were mostly more negative than the measured ones.", "threshold_shift_of_all_cells_V": {"mean": -0.369, "standard_error": 0.062, "cells": 121, "mean_from_the_stack_with_no_layer": -0.102}, "r2SCAN": {"vacuum_step_hafnia_less_silica_eV": -1.541, "slab_gap_eV": 1.756, "highest_filled_state_shares": {"O": 0.93, "Si": 0.01, "Hf": 0.02, "Ce": 0.03, "Al": 0.01}, "lowest_empty_state_shares": {"O": 0.05, "Si": 0.0, "Hf": 0.0, "Ce": 0.95, "Al": 0.0}, "threshold_shift_V": 0.127, "largest_force_left_eV_per_angstrom": 0.068, "dopants": {"Al": {"effective_coordination_number": 3.95, "oxygen_bond_angstrom": 1.75, "share_of_its_oxygens_on_Si": 0.29, "share_of_its_oxygens_on_Hf": 0.29}, "Ce": {"effective_coordination_number": 4.4, "oxygen_bond_angstrom": 2.193, "share_of_its_oxygens_on_Si": 0.58, "share_of_its_oxygens_on_Hf": 0.21}}, "Si_O_Si_bridges": 39, "oxygens_on_one_Si": 20, "O_O_bonds": 0}, "structure_from_the_learned_potentials": {"cell_angstrom": [10.5, 10.5, 29.0], "elements": "O O O O O Si Si O Si Si Si O Si Si O O O Si O Si Si O O Si Si Si O O O O O Si O O O O O O O O Si O O O Si O O O O O O O O Si O O O Si Si O Si Si Si O Si O Si O O O O O Hf O O O Hf O Hf O O O O O O O Hf O O O Hf Hf O O O O Hf O O O O O O Hf Hf O Hf O Hf O O Hf O O Hf Hf O O Hf O Hf O Hf O Hf O Hf O O Hf O Hf O O Hf O O O O O O O Hf Hf O O O O O Ce O O Ce O O O Ce Ce Al O Al Ce O O Ce O O", "tags": "10101100000011110010110100110001001100111010000101011100101101001011011021122222121211221221222121211111111222211122211221121112221212122121121111111111111111111111111", "positions_angstrom": [[2.408, 3.464, 15.925], [6.463, 9.793, 5.102], [0.546, 4.249, 14.115], [7.145, 3.904, 5.483], [8.247, 5.646, 12.26], [9.251, 0.872, 8.82], [5.062, 9.721, 5.94], [4.737, 3.018, 6.026], [2.286, 0.317, 6.02], [1.471, 7.931, 7.289], [6.609, 5.971, 8.375], [3.157, 4.156, 7.756], [7.857, 4.128, 16.854], [1.089, 3.031, 15.051], [1.34, 8.029, 8.893], [1.607, 7.653, 17.737], [5.326, 6.929, 8.001], [5.747, 4.28, 6.218], [9.844, 8.994, 16.225], [3.699, 2.698, 7.216], [1.169, 7.03, 10.171], [5.497, 2.96, 10.69], [3.79, 0.089, 5.384], [1.84, 6.748, 16.329], [8.681, 3.822, 6.051], [6.807, 9.943, 8.369], [9.741, 10.09, 9.634], [1.7, 10.267, 16.197], [4.597, 8.189, 5.83], [6.177, 4.528, 7.769], [0.676, 4.201, 8.395], [4.192, 2.276, 10.014], [8.748, 3.639, 7.671], [8.982, 10.395, 5.163], [10.053, 6.948, 10.494], [7.014, 6.14, 9.922], [1.889, 9.407, 6.731], [8.011, 6.479, 7.655], [9.593, 2.262, 9.632], [7.601, 0.841, 8.742], [2.173, 4.309, 9.061], [4.516, 2.015, 8.435], [9.349, 7.21, 14.352], [9.978, 0.842, 7.379], [9.97, 1.032, 5.763], [5.452, 10.163, 7.479], [8.366, 7.775, 5.34], [2.791, 3.181, 10.07], [2.732, 6.909, 7.036], [6.691, 7.467, 18.109], [0.962, 0.732, 5.156], [1.639, 7.618, 15.029], [3.981, 0.828, 10.701], [3.6, 4.427, 16.292], [9.45, 2.54, 5.404], [2.49, 1.681, 6.893], [1.723, 7.893, 11.419], [7.912, 9.303, 5.681], [6.919, 9.177, 11.314], [6.402, 9.227, 9.741], [9.066, 6.73, 6.395], [8.471, 6.266, 10.768], [4.341, 6.862, 6.691], [4.889, 5.607, 5.786], [5.924, 2.907, 14.94], [9.337, 5.275, 5.713], [9.685, 3.783, 8.975], [8.644, 2.987, 12.818], [0.046, 7.358, 6.725], [2.061, 5.699, 9.899], [9.062, 4.744, 10.078], [7.828, 9.237, 7.315], [9.561, 9.376, 22.358], [8.016, 2.53, 17.466], [3.646, 2.471, 20.209], [0.173, 0.626, 22.078], [6.892, 7.625, 23.449], [5.741, 2.376, 23.888], [4.301, 2.374, 22.369], [2.933, 9.367, 23.831], [9.294, 9.301, 20.291], [0.488, 5.876, 23.894], [9.579, 0.444, 18.246], [5.741, 5.879, 23.888], [6.809, 9.249, 19.97], [9.287, 2.393, 20.125], [6.893, 4.126, 23.454], [2.931, 5.87, 23.842], [4.079, 9.372, 20.217], [0.174, 4.124, 22.082], [9.558, 2.376, 22.361], [2.706, 7.756, 19.701], [2.896, 0.624, 21.883], [5.421, 4.124, 22.072], [2.932, 2.366, 23.847], [1.602, 6.07, 19.864], [9.559, 5.876, 22.357], [10.444, 2.708, 16.168], [0.489, 2.373, 23.898], [6.782, 5.774, 20.01], [6.673, 2.359, 19.871], [7.388, 3.564, 15.295], [3.364, 10.138, 13.769], [5.998, 1.964, 17.991], [0.071, 5.893, 18.519], [4.412, 0.628, 18.349], [0.635, 9.736, 17.693], [5.422, 7.622, 22.063], [4.304, 5.872, 22.368], [2.898, 7.612, 21.882], [8.18, 2.38, 23.826], [8.047, 7.576, 19.785], [1.388, 0.024, 11.373], [5.565, 9.137, 12.235], [1.641, 7.621, 23.467], [1.639, 4.121, 23.474], [8.149, 4.126, 21.869], [1.449, 1.254, 18.497], [5.372, 5.93, 18.612], [8.148, 0.63, 21.869], [6.89, 0.626, 23.452], [9.32, 5.813, 20.267], [2.905, 0.624, 19.699], [8.18, 9.376, 23.819], [2.722, 4.226, 19.752], [0.994, 3.872, 18.874], [8.178, 0.402, 19.74], [2.896, 4.114, 21.89], [0.49, 9.374, 23.895], [4.306, 9.372, 22.36], [8.108, 5.637, 16.141], [1.641, 0.622, 23.47], [5.538, 9.142, 16.367], [0.177, 7.626, 22.073], [7.88, 4.0, 19.808], [5.741, 9.376, 23.881], [8.181, 5.88, 23.821], [1.628, 9.428, 19.531], [8.151, 7.624, 21.866], [6.942, 0.254, 18.073], [9.083, 4.449, 18.105], [5.419, 0.626, 22.067], [10.247, 2.403, 18.099], [5.442, 9.292, 18.442], [7.376, 9.243, 14.54], [1.488, 1.783, 14.159], [9.327, 7.482, 18.242], [6.485, 4.314, 17.838], [4.105, 5.772, 20.204], [7.332, 2.338, 11.609], [3.926, 4.321, 17.949], [5.556, 1.719, 15.996], [5.557, 10.168, 14.533], [8.057, 7.989, 11.331], [4.197, 7.6, 18.37], [7.793, 0.024, 11.697], [7.966, 7.919, 16.122], [10.15, 9.415, 11.575], [0.11, 8.354, 14.756], [3.298, 6.018, 16.194], [1.785, 0.129, 14.485], [9.107, 4.983, 14.014], [0.447, 9.673, 13.683], [0.681, 5.652, 16.611], [3.243, 9.624, 11.621], [4.867, 4.111, 15.324], [5.968, 2.122, 13.539]]}, "structure_after_r2SCAN": {"cell_angstrom": [10.5, 10.5, 29.0], "elements": "O O O O O Si Si O Si Si Si O Si Si O O O Si O Si Si O O Si Si Si O O O O O Si O O O O O O O O Si O O O Si O O O O O O O O Si O O O Si Si O Si Si Si O Si O Si O O O O O Hf O O O Hf O Hf O O O O O O O Hf O O O Hf Hf O O O O Hf O O O O O O Hf Hf O Hf O Hf O O Hf O O Hf Hf O O Hf O Hf O Hf O Hf O Hf O O Hf O Hf O O Hf O O O O O O O Hf Hf O O O O O Ce O O Ce O O O Ce Ce Al O Al Ce O O Ce O O", "tags": "10101100000011110010110100110001001100111010000101011100101101001011011021122222121211221221222121211111111222211122211221121112221212122121121111111111111111111111111", "positions_angstrom": [[2.528, 3.017, 15.852], [6.463, 9.793, 5.102], [0.672, 3.853, 14.038], [7.145, 3.904, 5.483], [8.262, 5.47, 12.253], [9.282, 0.839, 8.83], [5.062, 9.721, 5.94], [4.737, 3.018, 6.026], [2.286, 0.317, 6.02], [1.471, 7.931, 7.289], [6.609, 5.971, 8.375], [3.157, 4.156, 7.756], [7.973, 3.673, 16.798], [1.18, 2.641, 14.995], [1.325, 7.996, 8.897], [1.726, 7.178, 17.688], [5.326, 6.929, 8.001], [5.747, 4.28, 6.218], [9.952, 8.531, 16.184], [3.699, 2.698, 7.216], [1.176, 6.979, 10.165], [5.476, 2.972, 10.698], [3.79, 0.089, 5.384], [1.933, 6.29, 16.274], [8.681, 3.822, 6.051], [6.807, 9.943, 8.369], [9.767, 10.06, 9.649], [1.801, 9.808, 16.207], [4.597, 8.189, 5.83], [6.177, 4.528, 7.769], [0.676, 4.201, 8.395], [4.188, 2.262, 10.014], [8.748, 3.639, 7.671], [8.982, 10.395, 5.163], [10.075, 6.878, 10.531], [7.014, 6.082, 9.925], [1.889, 9.407, 6.731], [8.011, 6.479, 7.655], [9.639, 2.233, 9.616], [7.616, 0.824, 8.792], [2.175, 4.279, 9.056], [4.516, 2.015, 8.435], [9.465, 6.795, 14.321], [9.978, 0.842, 7.379], [9.97, 1.032, 5.763], [5.452, 10.163, 7.479], [8.366, 7.775, 5.34], [2.774, 3.139, 10.064], [2.732, 6.909, 7.036], [6.813, 6.989, 18.044], [0.962, 0.732, 5.156], [1.743, 7.166, 14.972], [4.044, 0.803, 10.699], [3.708, 3.984, 16.243], [9.45, 2.54, 5.404], [2.49, 1.681, 6.893], [1.751, 7.833, 11.406], [7.912, 9.303, 5.681], [6.958, 9.042, 11.281], [6.443, 9.16, 9.718], [9.066, 6.73, 6.395], [8.472, 6.164, 10.784], [4.341, 6.862, 6.691], [4.889, 5.607, 5.786], [6.036, 2.509, 14.879], [9.337, 5.275, 5.713], [9.698, 3.75, 8.96], [8.685, 2.75, 12.694], [0.046, 7.358, 6.725], [2.088, 5.668, 9.893], [9.08, 4.707, 10.056], [7.828, 9.237, 7.315], [9.64, 8.877, 22.299], [8.122, 2.07, 17.429], [3.742, 1.978, 20.147], [0.253, 0.127, 22.02], [6.971, 7.127, 23.39], [5.82, 1.877, 23.829], [4.38, 1.875, 22.31], [3.012, 8.869, 23.772], [9.389, 8.818, 20.227], [0.568, 5.378, 23.835], [9.661, -0.027, 18.18], [5.82, 5.38, 23.829], [6.909, 8.762, 19.907], [9.379, 1.909, 20.059], [6.972, 3.628, 23.395], [3.011, 5.372, 23.783], [4.184, 8.889, 20.154], [0.253, 3.625, 22.023], [9.637, 1.877, 22.302], [2.821, 7.265, 19.647], [2.975, 0.126, 21.824], [5.5, 3.625, 22.014], [3.012, 1.868, 23.788], [1.716, 5.582, 19.809], [9.639, 5.377, 22.298], [10.53, 2.333, 16.11], [0.568, 1.874, 23.839], [6.883, 5.289, 19.958], [6.755, 1.892, 19.803], [7.518, 3.11, 15.237], [3.447, 9.799, 13.767], [6.082, 1.491, 17.937], [0.19, 5.42, 18.468], [4.508, 0.147, 18.281], [0.715, 9.249, 17.687], [5.502, 7.123, 22.004], [4.383, 5.373, 22.309], [2.978, 7.113, 21.824], [8.259, 1.881, 23.767], [8.158, 7.094, 19.72], [1.427, -0.074, 11.408], [5.603, 8.978, 12.189], [1.72, 7.122, 23.409], [1.718, 3.622, 23.415], [8.228, 3.627, 21.81], [1.523, 0.766, 18.478], [5.491, 5.452, 18.56], [8.228, 0.131, 21.81], [6.969, 0.128, 23.393], [9.423, 5.321, 20.203], [3.005, 0.137, 19.642], [8.259, 8.878, 23.76], [2.824, 3.737, 19.699], [1.096, 3.394, 18.815], [8.272, -0.079, 19.676], [2.976, 3.615, 21.831], [0.569, 8.875, 23.836], [4.385, 8.874, 22.301], [8.214, 5.191, 16.087], [1.72, 0.123, 23.411], [5.645, 8.687, 16.307], [0.256, 7.128, 22.015], [7.986, 3.518, 19.749], [5.82, 8.877, 23.823], [8.26, 5.381, 23.762], [1.734, 8.932, 19.499], [8.23, 7.125, 21.808], [7.034, -0.21, 18.014], [9.184, 3.997, 18.043], [5.498, 0.127, 22.008], [10.342, 1.934, 18.038], [5.546, 8.813, 18.387], [7.46, 8.811, 14.464], [1.543, 1.359, 14.137], [9.469, 7.034, 18.203], [6.586, 3.849, 17.758], [4.208, 5.276, 20.141], [7.279, 2.144, 11.523], [4.027, 3.838, 17.89], [5.684, 1.301, 15.92], [5.655, 9.753, 14.503], [8.074, 7.852, 11.346], [4.315, 7.114, 18.318], [7.829, -0.133, 11.699], [8.073, 7.462, 16.055], [10.174, 9.311, 11.585], [0.228, 7.927, 14.708], [3.395, 5.568, 16.147], [1.869, -0.273, 14.518], [9.212, 4.598, 13.909], [0.544, 9.293, 13.689], [0.776, 5.193, 16.55], [3.285, 9.549, 11.577], [4.995, 3.713, 15.287], [6.012, 1.819, 13.436]]}, "run_times": ["melt and quench of 2 cells with the learned potential PET-MAD, 64 runs (167 atoms): 2,063 to 5,557 s each on 4 vCPUs (AMD EPYC, Intel Xeon).", "r²SCAN relaxation, 128 runs (167 atoms): 404 to 10,695 s each on 16 vCPUs (AMD EPYC, Intel Xeon).", "HSE06 single point, 3 runs (167 atoms): 471 to 1,102 s each on 16 vCPUs (AMD EPYC, Intel Xeon)."]}